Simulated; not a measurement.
{"formula": "CsInSn2F8", "space_group": "P-1", "property": "refractive index and optical absorption", "method": {"name": "r²SCAN by independent particles, moved to HSE06's gap, without excitons, local fields, phonons or spin–orbit coupling", "program": "dft", "known_error": "In our tests on 54 crystals with direct gaps over 1.2 eV, it missed the refractive index measured below the gap by 3% on average, while Abbe numbers were about a quarter too high, and absorption near the edge was often only half the measured."}, "notes": ["The onsets rest on HSE06's gap, which is too narrow in such halides, and leave out excitons, which lower a real edge and so take back part of that error. In our tests on five, that gap lay from 1.5 eV under the measured edge of absorption to 0.3 above it.", "Coordinates of k are in the reciprocal axes of the conventional cell.", "The remaining notes are on the crystal's structure and ground state.", "The gap of a halide in r²SCAN is typically 25 to 35% too narrow, by our tests."], "structure": {"cell": {"a": 4.983, "b": 5.34, "c": 8.565, "alpha": 82.55, "beta": 87.74, "gamma": 88.52}, "sites": [["Cs", "1a", 0, 0, 0], ["In", "1b", 0, 0, 0.5], ["Sn", "2i", 0.4794, 0.4807, 0.7302], ["F", "2i", 0.1923, 0.8027, 0.334], ["F", "2i", 0.2547, 0.8606, 0.6799], ["F", "2i", 0.2689, 0.305, 0.4411], ["F", "2i", 0.2715, 0.4127, 0.1109]], "relaxed_in": "r²SCAN", "starting_structure": "a calculated one from the Alexandria database"}, "values": {"refractive_index_at_long_wavelengths": 1.65, "electronic_permittivity": 2.73, "refractive_index_at_589_nm": 1.69, "refractive_index_at_589_nm_by_polarisation": {"at 34° from a": 1.65, "at 48° from b": 1.7, "at 37° from c": 1.71}, "birefringence_at_long_wavelengths": 0.051, "birefringence_at_589_nm": 0.063, "abbe_number": 26, "onset_of_direct_absorption_at_1_per_μm_eV": 4.63, "onset_above_band_gap_eV": 0.21, "onset_of_direct_absorption_at_10_per_μm_eV": 4.8, "direct_absorption_at_589_nm_per_μm": 0, "efficiency_of_an_ideal_solar_cell_0.5_μm_thick_by_direct_absorption_percent": 0.0}, "ground_state": {"method": "r²SCAN", "program": "dft", "energy_above_hull_meV_per_atom": 41, "magnetic_order": "none"}, "notes_on_the_results": {"notes": ["Every transition is moved up by 0.72 eV, which makes the least direct gap 4.46 eV, as in HSE06. The band gap in HSE06 is 4.42 eV, and without phonons nothing is absorbed between the two.", "The transition across r²SCAN's least direct gap, at the zone-boundary point k = (0, 0.5, 0), is forbidden or nearly so: its Kane energy 2|p|²/m is under 0.01 eV. The first transition at that point whose mean Kane energy is 1 eV or more lies 0.31 eV higher.", "Some polarisation reaches 1 per μm at 4.55 eV, and at 4.87 eV all of them do, a spread of 0.33 eV. The first polarisation lies at 26° from c and the last at 14° from a, 82° apart.", "Up to 11 eV, the mean ε₂, smoothed by 0.1 eV, has peaks of 2.5 at 5.2 eV, 2.3 at 7.0 eV, 2.2 at 8.2 eV and 1.8 at 10.0 eV."]}, "run_times": {"this_property": ["HSE06 single point with band energies (12 atoms, 24 k-points, bands at 6 k-points): 29 s on 16 vCPUs (Intel Xeon).", "r²SCAN single point with independent-particle optics (12 atoms, 90 k-points, 45-point k-mesh for the optics, 98 bands, k·p interpolation between the k-points): 78 s on 4 vCPUs (Intel Xeon).", "r²SCAN single point with independent-particle optics (12 atoms, 90 k-points, 1 k-point for the optics, 25 empty bands): 37 s on 4 vCPUs (Intel Xeon).", "Together these used 15 vCPU-minutes."]}}